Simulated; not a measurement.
{"property": "hyperfine couplings of a paramagnetic defect, as ESR and ENDOR would see them", "host": "zinc-blende GaP", "formula": "GaP", "defect": "vanadium (V, which isn't a vacancy) on a site of Ga", "symbol": "V_Ga", "charge": 0, "spin_S": "1", "method": "Every coupling is calculated by DFT, and not measured, in the plane-wave PAW program VASP 6.6.1 (a patched build), with the tensors as in Szász, Hornos, Marsman and Gali (Phys. Rev. B 88, 075202). Each is under its method's name: the screened hybrid HSE06; DD-PBE0, an unscreened hybrid with a share of 1/ε∞ = 0.107 of exact exchange (with ε∞ from r²SCAN in our DFT code); the meta-GGA r²SCAN; or the GGA PBEsol. With less exact exchange a trapped carrier tends to spread further. The cell has 216 sites, on r²SCAN's lattice from our DFT code, with one mean-value k-point, a cutoff of 400 eV and the PAW files Ga_GW, P_GW and V_pv. The starting structure and the spin came from an earlier search over sites, shapes and spins, in r²SCAN and HSE06 in our DFT code. HSE06 relaxed it at that spin, aiming at forces under 0.05 eV/Å. Each method was then made self-consistent at that one structure and spin, from HSE06's orbitals. To show the one k-point's error, which is probably smaller in the hybrids, PBEsol was also run on a 2×2×2 Monkhorst–Pack mesh. The contact term includes VASP's perturbative term for the core's polarisation at V, which VASP finds with a GGA's potential in every method. It leaves out the frozen core's polarisation at Ga and P. No quadrupole coupling is given for Ga, as the field gradient there depends too much on the PAW file or on spin–orbit coupling. No zero-field splitting is given, since this method can't give one for spins on heavier atoms or on separate anions. The calculation is scalar-relativistic, with no spin–orbit coupling, and so has no g shift and no orbital term. It has no vibrations either. Nuclear spins, moments and abundances are from EasySpin's table, after Stone (IAEA INDC(NDS)-0658 and 0650). For V the quadrupole moment is from Stone's later table (INDC(NDS)-0833).", "lab_check": "For transition-metal guests' own nuclei, the method missed its check against 28 measured couplings: HSE06's median error in a coupling's size was 39%, with 8 within 30%. DD-PBE0's was 39%, r²SCAN's 51% and PBEsol's 48%. Even the 16 d³ and d⁵ ions of V to Fe, which have little orbital moment, were all too small in size in HSE06, by 30 to 57%. The 5 d⁷ and d⁸ ions of Co, Ni and Cu, whose orbital term is left out, were all too large, by 15 to 216%. For nuclei other than transition-metal guests' own, the method passed its check against 73 measured couplings of 45 centres: HSE06's median error in a coupling's size was 7%, with 65 within 30%. DD-PBE0's was 7%, r²SCAN's 10% and PBEsol's 19%. HSE06's median error in 16 measured quadrupole couplings' sizes was 8%, and 58 of 71 centres had the point group of their source's model. Signs weren't checked, and many of the measured values were read from abstracts or from others' tables. Another 8 measured centres have no finished calculation.", "known_error": "In tests in HSE06 on a few centres, the largest coupling of the atom with the most spin changed by up to 7% in a cell twice as large (5 centres, in SiC, AlN, Si₃N₄ and HfO₂), by up to 3% with a higher cutoff and finer grids (9 centres), and by under 1% when relaxed further (10). In the first two of those tests, weaker couplings changed by up to 11% and 6%. All of those were at the Γ point. For five more centres in smaller cells of InGaZnO₄, In₂O₃ and ZnO, three of them at a mean-value point, the higher cutoff and finer grids changed none by over 4%. In narrower gaps the spin reaches further, and the errors are larger: for Se⁺ in Si, in PBEsol, 512 sites on a mesh changed the nearest Si's coupling by about 20%, and a weaker one by over a factor of two. Each PAW file was tested on a few small radicals or free ions, against all-electron X2C in PySCF in the same functional, with the coupling's operator by our own code. Each isotope below has VASP's error in a for the worst test with s-like spin, and for the worst with pure p or d spin, whose a comes from polarisation alone, where there was such a test. Those errors are percentages of the all-electron HSE06 value, and a positive one lies on the side away from zero. With p or d spin, much of r²SCAN's and PBEsol's difference from HSE06 in a is this error in the core's treatment, so b and the atoms' spins compare the functionals more fairly. The field gradients weren't tested in that way. Quadrupole couplings of B, Zn, Ga, Ge and In may be somewhat off. Searching 47 defects again, with three times the random moves, found a state that was over 0.1 eV lower at 5 of their 154 stable charges (3%), all in oxides.", "definitions": "Couplings are for H = S·A·I, with the state's whole spin S, and include the sign of the isotope's magnetic moment. The isotropic part a is the contact term. The axial part b is half of the dipolar principal value of largest size, so an axial tensor has a + 2b along its axis and a − b across it. At g = 2, 28.0 MHz splits a line by 1 mT. Vzz is the electric field gradient's principal value of largest size, and η is |Vxx − Vyy|/|Vzz|. In the methods other than HSE06, b and Vzz are from the principal values whose axes lie nearest to HSE06's. An atom's spin is the net spin, in electrons, of all the space that is nearer to it than to any other atom, so a vacancy's is shared among its neighbours. The parts by angular momentum are those within its PAW sphere, which misses much of a diffuse orbital and can take in some of a neighbour's. Places are in Å from the defect's middle. They and the axes are in the Cartesian frame of the primitive cell below. A small v is a vacancy.", "notes": ["Spin lies in the d shell of V. Except in high-spin d⁵ and octahedral d³, the missing orbital term can change its couplings by up to a factor of three, or even their sign."], "structure_in_HSE06": {"in_words": "One V lies on a 4-fold site of Ga, with 4 P at 2.38 Å.", "atoms_as_element_x_y_z_spin": ["V 0.00 0.00 0.00 2.07", "P 1.37 1.38 1.37 -0.04", "P 1.37 -1.37 -1.37 -0.04", "P -1.37 1.37 -1.37 -0.04", "P -1.38 -1.37 1.37 -0.04"]}, "spin_on_all_atoms_by_element": {"HSE06": {"Ga": 0.09, "P": -0.16, "V": 2.07}, "DD-PBE0": {"Ga": 0.11, "P": -0.11, "V": 2.0}, "r²SCAN": {"Ga": 0.12, "P": -0.13, "V": 2.0}, "PBEsol": {"Ga": 0.14, "P": -0.05, "V": 1.91}, "PBEsol on the mesh": {"Ga": 0.14, "P": -0.04, "V": 1.91}}, "isotopes": {"⁵¹V": {"I": "7/2", "γ/2π_MHz/T": 11.213, "Q_barn": -0.052, "natural_abundance_percent": 99.75, "tests_on_radicals": {"with pure d spin": {"all_electron_a_in_HSE06_MHz": -278, "VASP's_error_percent": {"HSE06": 1, "PBEsol": 5}}}}, "³¹P": {"I": "1/2", "γ/2π_MHz/T": 17.251, "natural_abundance_percent": 100.0, "tests_on_radicals": {"with s-like spin": {"all_electron_a_in_HSE06_MHz": 1159, "VASP's_error_percent": {"HSE06": 2, "r²SCAN": -4, "PBEsol": 3}}, "with pure p spin": {"all_electron_a_in_HSE06_MHz": 131, "VASP's_error_percent": {"HSE06": 14, "r²SCAN": -21, "PBEsol": 31}}, "VASP's_error_in_b_in_HSE06_percent": -1}}, "⁶⁹Ga": {"I": "3/2", "γ/2π_MHz/T": 10.248, "Q_barn": 0.171, "natural_abundance_percent": 60.108, "tests_on_radicals": {"with s-like spin": {"all_electron_a_in_HSE06_MHz": 1783, "VASP's_error_percent": {"HSE06": 1, "r²SCAN": -4, "PBEsol": 1}}, "with pure p spin": {"all_electron_a_in_HSE06_MHz": -310, "VASP's_error_percent": {"HSE06": 6, "r²SCAN": 39, "PBEsol": 2}}, "VASP's_error_in_b_in_HSE06_percent": 3}}}, "about_the_shells": "No symmetry was imposed on the runs. The approximate point group has those of the crystal's operations that keep the nearby atoms within 0.07 Å (0.2 Å in a flexible network, if its bonds match), and the main spins and their couplings within 15%, in HSE06 or on a mesh if one was run. Spins and tensors are averaged over it, since the supercell and its k-point often have less symmetry than the defect. Where they split like nuclei by more than that, the group found is too low. A shell is the nuclei of one element that lie about as far from the defect's middle and whose principal values match within about 5% of the largest, by symmetry or by chance. Its values are their mean, and its place, neighbours and axis are those of one of them. Only the defect's own atoms, those with the most spin and the most strongly coupled are given, and none that lies nearly as close to the defect's image in the next cell. The values are for one frozen structure, whose spin can be gathered on fewer atoms than ESR finds. A real centre that hops or tunnels between like distortions shows their average, and one on another of the host's sites may differ.", "approximate_point_group": "Td", "shells": [{"nucleus": "⁵¹V", "count": 1, "role": "the defect's own and the one with the most spin in HSE06", "place_Å": "0.00 0.00 0.00", "neighbours": "4 P at 2.38 Å", "spin_on_each_atom": {"HSE06": 2.074, "DD-PBE0": 1.997, "r²SCAN": 2.003, "PBEsol": 1.908, "PBEsol on the mesh": 1.908}, "spin_in_its_sphere_in_HSE06": {"s": 0.02, "p": 0.008, "d": 1.9}, "isotropic_a_MHz": {"HSE06": -53.3, "DD-PBE0": -50.3, "PBEsol": -49.1, "PBEsol on the mesh": -49.1}, "core's_part_of_a_in_HSE06_MHz": -250, "axial_b_MHz": {"HSE06": 0.0, "DD-PBE0": 0.0, "r²SCAN": 0.0, "PBEsol": 0.0, "PBEsol on the mesh": 0.0}, "principal_values_in_HSE06_MHz": [-53.3, -53.3, -53.3], "quadrupole_coupling_eQVzz/h_MHz": {"HSE06": 0.0, "DD-PBE0": 0.0, "r²SCAN": 0.0, "PBEsol": 0.0, "PBEsol on the mesh": 0.0}}, {"nucleus": "³¹P", "count": 4, "place_Å": "-1.38 -1.37 1.37", "from_the_nearest_atom_with_the_most_spin_Å": 2.38, "neighbours": "3 Ga at 2.36 Å and 1 V at 2.38 Å", "spin_on_each_atom": {"HSE06": -0.038, "DD-PBE0": -0.028, "r²SCAN": -0.033, "PBEsol": -0.016, "PBEsol on the mesh": -0.016}, "spin_in_its_sphere_in_HSE06": {"s": -0.006, "p": -0.042, "d": 0.008}, "isotropic_a_MHz": {"HSE06": -59.1, "DD-PBE0": -51.9, "r²SCAN": -58.2, "PBEsol": -50.7, "PBEsol on the mesh": -50.7}, "axial_b_MHz": {"HSE06": -6.39, "DD-PBE0": -5.78, "r²SCAN": -5.9, "PBEsol": -5.47, "PBEsol on the mesh": -5.46}, "principal_values_in_HSE06_MHz": [-71.9, -52.7, -52.7], "axis_of_b_in_HSE06": "-0.58 -0.58 0.58"}, {"nucleus": "⁶⁹Ga", "count": 12, "place_Å": "2.73 0.00 -2.73", "from_the_nearest_atom_with_the_most_spin_Å": 3.86, "neighbours": "4 P at 2.36 Å", "spin_on_each_atom": {"HSE06": 0.007, "DD-PBE0": 0.009, "r²SCAN": 0.01, "PBEsol": 0.011, "PBEsol on the mesh": 0.011}, "spin_in_its_sphere_in_HSE06": {"s": 0.004, "p": 0.006, "d": -0.001}, "isotropic_a_MHz": {"HSE06": 27.1, "DD-PBE0": 34.1, "r²SCAN": 37.2, "PBEsol": 45.0, "PBEsol on the mesh": 44.9}, "axial_b_MHz": {"HSE06": 1.3, "DD-PBE0": 1.37, "r²SCAN": 1.56, "PBEsol": 1.38, "PBEsol on the mesh": 1.38}, "principal_values_in_HSE06_MHz": [29.7, 25.9, 25.7], "axis_of_b_in_HSE06": "-0.63 -0.46 0.63"}], "agreement_between_methods": {"about": "Each is against HSE06. The overlap is 1 − Σ|s − s′|/Σ(|s| + |s′|) over all atoms, and is 1 where their spins are the same. The counts and the mean are over the shells above that have a principal value of 5 MHz or more in HSE06, and the mean is of the changes' sizes, in the principal value whose axis lies nearest to that of HSE06's largest.", "DD-PBE0": {"overlap_of_the_atoms'_spins": 0.97, "shells_with_the_same_sign_of_a": "3 of 3", "same_strongest_shell": true, "mean_change_in_the_largest_principal_value_percent": 14}, "r²SCAN": {"overlap_of_the_atoms'_spins": 0.97, "shells_with_the_same_sign_of_a": "2 of 3", "same_strongest_shell": true, "mean_change_in_the_largest_principal_value_percent": 53}, "PBEsol": {"overlap_of_the_atoms'_spins": 0.92, "shells_with_the_same_sign_of_a": "3 of 3", "same_strongest_shell": true, "mean_change_in_the_largest_principal_value_percent": 28}}, "host_crystal": {"space_group": "F-43m", "primitive_cell_Å": ["2.7260 -2.7260 0.0000", "-2.7260 0.0000 -2.7260", "2.7260 2.7260 0.0000"], "supercell_matrix": [[-3, -6, -3], [-3, 0, 3], [-3, 0, -3]], "nearest_image_Å": 16.4}, "run_times": ["a rough start in PBEsol or PBEsol+U, an HSE06 relaxation, and the couplings in HSE06 and then in the three other methods, and in PBEsol on a mesh, in VASP (216 atoms): 20,691 s on 32 vCPUs (Intel Xeon)."]}